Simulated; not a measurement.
{"formula": "Ga7AlAs8", "space_group": "F-43m", "property": "a dopant's or impurity's charge states, levels and formation energy", "of": {"defect": "Er on Ga's site", "site": ["Ga", "24g", 0.0002, 0.25, 0.25]}, "series": ["Guests on Ga's site in Ga7AlAs8 (F-43m)", "Er on Ga's site in different crystals"], "results": {"r²SCAN": {"method": {"name": "r²SCAN supercell at one k-point, searched from several starting structures in PBEsol, corrected for its size, and set against HSE06's band edges, with the energies of the states that are stable or nearly so from a larger supercell of 128 atoms at four k-points, with the 4f electrons of Er held in the core, as many as Er³⁺ has", "program": "VASP 6.6.1 for the supercells and the alignment of the band edges, and our DFT code for the host's permittivities, gap in HSE06 and competing phases, with our own scripts for the search, the relaxations and the size correction", "known_error": "As it's run here, against 16 measured levels of s and p elements on a site (12 in Si or Ge), this method was 0.09 eV off on average, or 7% of the gap (34% at worst), where guessing mid-gap is 31% off. That passed our mark. It gave no value for 2 more. The tests of the method as it's run here weren't blind: the calculation, and our rules for which values count, were refined after results on those cases had been seen, though nothing was fitted to them. Any level at which the 4f shell of Er gains or loses an electron is missing, and so is any charge that needs one. Formation energies were checked only for 8 interstitial 3d metals in Si, and were 0.43 eV (16%) from measured ones on average, and mostly too low.", "formation_energies": "They are VASP's, all raised by 0.04 eV, which is our DFT code's difference from it on single points at a charge of 0, each with its own elements. That is because VASP's PAW files here are lighter."}, "values": {"host_band_gap_in_HSE06_eV": 1.48, "stable_charges": [0], "transition_levels": [], "formation_energy_with_fermi_level_at_valence_band_top_eV": {"0": 2.18}, "formation_energy_with_fermi_level_in_mid_gap_eV": 2.18, "growth_for_these_energies": {"favours_the_defect": "most", "chemical_potentials_from_elements_at_0_K_eV": {"Er": -2.62, "Ga": 0.0}, "in_equilibrium_with": ["solid GaAs from the Materials Project", "solid ErAs from the Materials Project"]}}, "bader_charges": {"method": "Bader's partition of r²SCAN's density in our DFT code, on VASP's structures and spins, in units of e. They are usually much smaller than formal charges.", "by_the_cell's_charge": {"0": {"guest": 1.7, "atom_that_it_replaces": 0.77, "nearest_neighbours": [{"element": "As", "count": 4, "mean_charge": -1.19, "in_the_perfect_crystal": -0.94}]}}}, "second_code": {"method": "Our DFT code repeated the stable states in r²SCAN as single points on VASP's structures and spins, with its own PAW files and its own energies of the elements. It then searched each for a lower electronic state, with the spin free and the atoms held. The structures, the band edges, any change in a larger supercell and any hydrogen-like estimate are taken from the first calculation, so those aren't checked.", "formation_energy_from_the_elements_in_mid_gap": {"VASP_eV": -0.47, "dft_eV": -0.43, "difference_as_percent": 8.1}, "search_by_charge": {"0": "It found no state more than 0.05 eV lower."}}}, "HSE06": {"method": {"name": "HSE06 supercell at one k-point, with the atoms relaxed from where r²SCAN left them after a search in PBEsol, and corrected for its size, with r²SCAN's changes of energy in a larger supercell of 128 atoms at four k-points, with the 4f electrons of Er held in the core, as many as Er³⁺ has", "program": "Our DFT code, after the semilocal runs in VASP 6.6.1, with our own scripts for the search, the relaxations and the size correction", "known_error": "As it's run here, against 18 measured levels of s and p elements on a site (13 in Si or Ge), this method was 0.08 eV off on average, or 9% of the gap (36% at worst), and mostly too high, where guessing mid-gap is 32% off. That passed our mark. The tests of the method as it's run here weren't blind: the calculation, and our rules for which values count, were refined after results on those cases had been seen, though nothing was fitted to them. Any level at which the 4f shell of Er gains or loses an electron is missing, and so is any charge that needs one."}, "values": {"host_band_gap_eV": 1.48, "stable_charges": [0], "transition_levels": []}}, "DD-RSH-CAM": {"method": {"name": "DD-RSH-CAM supercell at one k-point, with the atoms relaxed from where r²SCAN left them after a search in PBEsol, and corrected for its size, with r²SCAN's changes of energy in a larger supercell of 128 atoms at four k-points, with the 4f electrons of Er held in the core, as many as Er³⁺ has", "program": "Our DFT code, after the semilocal runs in VASP 6.6.1, with our own scripts for the search, the relaxations and the size correction", "known_error": "As it's run here, against 16 measured levels of s and p elements on a site (13 in Si or Ge), this method was 0.10 eV off on average, or 10% of the gap (42% at worst), and mostly too high, where guessing mid-gap is 31% off. That passed our mark. It gave no value for 2 more. The tests of the method as it's run here weren't blind: the calculation, and our rules for which values count, were refined after results on those cases had been seen, though nothing was fitted to them. Any level at which the 4f shell of Er gains or loses an electron is missing, and so is any charge that needs one."}, "values": {"host_band_gap_eV": 1.71, "stable_charges": [0], "transition_levels": []}}}, "agreement": "The functionals r²SCAN, HSE06 and DD-RSH-CAM agree that this defect stays neutral, with no donor or acceptor level. These results aren't independent: the hybrids start from r²SCAN's structures and spins, or from each other's, and try no other charge, and r²SCAN takes HSE06's band edges.", "formation_energy_from_the_elements_in_mid_gap": {"about": "The guest comes from its element at 0 K, and any atom that it replaces returns to its own, so no compound limits their chemical potentials. The Fermi level is in the middle of HSE06's gap, and each method has its own lowest charge there. The elements have r²SCAN's structures and magnetic orders in each method, but for weak moments and moves worth under 0.05 eV, and any change that r²SCAN found in a larger supercell is added in each. Unless it's noted otherwise, the r²SCAN and rev-vdW-DF2 values are VASP's, shifted by our DFT code's difference from it on single points in r²SCAN. The HSE06 value comes from the same code and supercells as its levels, with no dispersion forces. The rev-vdW-DF2 value comes from single points in VASP on r²SCAN's structures and spins, at each charge within 0.5 eV of the lowest in r²SCAN. HSE06's and rev-vdW-DF2's formation energies haven't been checked against measurements. The 4f electrons of Er are held in the core, in the metal too, which may move all these values alike by some tenths of an eV.", "r²SCAN": {"program": "VASP, shifted towards our DFT code", "charge": 0, "energy_eV": -0.43}, "HSE06": {"program": "our DFT code", "charge": 0, "energy_eV": -0.29, "by_charge_with_fermi_level_at_valence_band_top_eV": {"0": -0.29}}, "rev-vdW-DF2": {"program": "VASP, shifted towards our DFT code", "charge": 0, "energy_eV": -0.07}, "agreement": {"on_the_sign": "too near zero to tell", "spread_eV": 0.36, "spread_as_percent_of_the_mean_size": 137}}, "explaining_quantities": {"about": "These are for the first supercell, and the charges that came out stable, except those whose energy is only an estimate. Each functional relaxes from the last one's structure, and stops once it's predicted to gain under 8 meV more (16 in r²SCAN, after its first step), so distances may be a few hundredths of an Å off its own minimum, or still the last one's. One k-point can split bonds that should be equal, by as much as 6% for a soft centre in a narrow gap, and so a splitting of that size doesn't show a real distortion. A guest's move off its site may be false too. Orbitals are Kohn–Sham ones at the supercell's one k-point, which misses the band edges, and count from that functional's own valence-band top with no correction for the cell's charge, so they aren't transition levels. The nearest atoms needn't all be bonded.", "host_band_edges_on_r²SCAN's_structure_with_the_mean_potentials_aligned": {"r²SCAN": {"valence_band_top_eV": 0.0, "conduction_band_bottom_eV": 1.06}, "HSE06": {"valence_band_top_eV": -0.17, "conduction_band_bottom_eV": 1.31}}, "host_static_permittivity_in_r²SCAN_principal_values": [13.1, 13.1, 13.1], "r²SCAN": {"moments_and_shares": "within VASP's atomic spheres", "nearest_atoms_of_the_replaced_atom_Å": {"As": [2.45, 2.46, 2.46, 2.46]}, "by_charge": {"0": {"no_atom_moved_in_this_functional": true, "nearest_atoms_Å": {"As": [2.67, 2.67, 2.67, 2.7]}, "guest_off_its_site_Å": 0.12, "largest_move_of_a_host_atom_Å": 0.26, "the_cell's_moment_μB": 0, "highest_filled_orbital": {"eV": -0.24, "percent_on_the_guest": 6}, "lowest_empty_orbital": {"eV": 1.59, "percent_on_the_guest": 2}}}}, "HSE06": {"moments_and_shares": "Hirshfeld's and Voronoi's, in our DFT code", "nearest_atoms_of_the_replaced_atom_Å": {"As": [2.45, 2.46, 2.46, 2.46]}, "by_charge": {"0": {"nearest_atoms_Å": {"As": [2.7, 2.7, 2.7, 2.73]}, "guest_off_its_site_Å": 0.11, "largest_move_of_a_host_atom_Å": 0.29, "the_cell's_moment_μB": 0, "highest_filled_orbital": {"eV": -0.26, "percent_on_the_guest": 2}, "lowest_empty_orbital": {"eV": 2.0, "percent_on_the_guest": 1}}}}, "DD-RSH-CAM": {"moments_and_shares": "Hirshfeld's and Voronoi's, in our DFT code", "nearest_atoms_of_the_replaced_atom_Å": {"As": [2.46, 2.46, 2.46, 2.46]}, "by_charge": {"0": {"nearest_atoms_Å": {"As": [2.7, 2.7, 2.7, 2.73]}, "guest_off_its_site_Å": 0.12, "largest_move_of_a_host_atom_Å": 0.3, "the_cell's_moment_μB": 0, "highest_filled_orbital": {"eV": -0.26, "percent_on_the_guest": 3}, "lowest_empty_orbital": {"eV": 2.11, "percent_on_the_guest": 1}}}}}, "structure": {"host": {"relaxed_in": "r²SCAN", "relaxed_by": "our DFT code", "cell": {"a": 11.34}, "sites": [["Ga", "4a", 0, 0, 0], ["Ga", "24g", 0.0002, 0.25, 0.25], ["Al", "4b", 0.5, 0.5, 0.5], ["As", "16e", 0.3751, 0.3751, 0.3751], ["As", "16e", 0.875, 0.875, 0.875]], "starting_structure": "an ordered model of a disordered alloy, made by putting other elements into a structure from the Materials Project or the Crystallography Open Database and relaxing it with the learned potential PET-OMat"}, "defect_in_r²SCAN": {"supercell_vectors_Å": [[0.0, 11.34, 0.0], [-11.34, 0.0, 0.0], [0.0, 0.0, 11.34]], "the_16_nearest_atoms_from_the_guest_by_charge_Å": {"0": [["As", 1.63, -1.49, 1.5], ["As", -1.49, 1.65, 1.47], ["As", -1.5, -1.47, -1.65], ["As", 1.55, 1.57, -1.56], ["Al", 0.07, -2.81, 2.81], ["Ga", -2.83, -2.8, -0.09], ["Ga", -2.83, 0.1, 2.81], ["Ga", 2.94, -2.8, -0.08], ["Ga", 2.94, 0.09, 2.81], ["Ga", 0.05, -2.81, -2.95], ["Ga", 0.05, 2.96, 2.81], ["Ga", -2.84, 0.08, -2.96], ["Ga", -2.83, 2.97, -0.07], ["Al", 0.06, 2.92, -2.91], ["Ga", 2.91, 0.09, -2.93], ["Ga", 2.91, 2.94, -0.08]]}}}, "notes": {"on all the methods": ["Charges from +2 to −2 were calculated, in a supercell of 64 atoms whose images lie 11.3 Å apart. There, at one mean-value k-point, away from Γ, VASP relaxed 39 defect structures with PBEsol, and then, with r²SCAN, the best at each charge that the defect held. A relaxation stops, often at its first step in the second functional, once it is predicted to gain under 4 meV more in the first or 8 meV in the second (16 after its first step), and that gain is counted. One that runs out of steps may have up to 50 meV left. The size correction (after Kumagai and Oba) uses a static permittivity of 13.1. Of the structures in PBEsol, 4 began from random distortions on the reported site, at a charge of 0. Where PBEsol left other forms near the best there, the lowest few were relaxed in r²SCAN too. That stage found no clearly lower state that is counted. Each of two sites of Ga had its own search through the charges. The numbers here are for the site Ga2, on which the defect costs least in r²SCAN, to within 0.1 eV, in mid-gap.", "The 4f electrons of Er are held in the core, so any band edge, level or trapping that they would bring is left out.", "The levels on the other site are only for information, and are from r²SCAN's energies in the first supercell, counted from HSE06's valence-band top. On Ga1 it costs 0.06 eV more in mid-gap, and has no level in the gap.", "An electron that might trap itself beside it wasn't sought.", "Only the nearest neighbours are listed, so longer bonds may be left out.", "An element's sites are numbered in the order in which the structure lists them.", "Every value leaves out spin–orbit coupling, which in r²SCAN narrows the host's gap by 0.10 eV (10%).", "The host was relaxed with its symmetry kept. On a coarser k-mesh that both codes took, VASP's gap with the supercell's PAW files differs from our DFT code's in HSE06 by −0.015 eV (−1.0%), and in DD-RSH-CAM by −0.066 eV (−3.8%). The conduction-band bottom is set by our DFT code's gap, so depths below it from VASP's cells would change by as much against VASP's own.", "DD-RSH-CAM's share of exact exchange comes from the electronic permittivity in r²SCAN, and wasn't made self-consistent. Fitted to the screening in the random-phase approximation on r²SCAN's bands, its inverse range is 1.20 Å⁻¹.", "The search can still miss a lower structure. In 91 settled defects of a random sample, twelve further random starting structures at each charge that they held lowered the least energy at some Fermi level by over 0.1 eV in 11, in r²SCAN's first supercell. The median of those falls was 0.4 eV (17% of the gap), and the largest 1.9 eV. Counting unstable charges too, 27 of 424 states fell by over 0.1 eV. This record's values include no such further random structures.", "To scale any error here, 0.1 eV is 6.7% of this crystal's gap in HSE06. The tests and other runs of ours that the methods' notes cite mostly used earlier builds of the programs."], "on r²SCAN": ["Aligned by the mean electrostatic potential, HSE06's valence-band top lies 0.17 eV below r²SCAN's, and its conduction-band bottom 0.25 eV above r²SCAN's, whose gap is 1.06 eV with the supercell's settings. Unless it is said below, a deep level stays put while those edges move, so its depth changes by that edge's shift.", "With r²SCAN, VASP also relaxed the states that are stable or nearly so in a larger supercell, of 128 atoms whose images lie 16.0 Å apart, and corrected them likewise. That changed their energies by +0.03 eV at 0. In that cell they and the perfect crystal were last relaxed with four k-points in place of one, which by itself changed their energies by up to 0.02 eV. The results include those changes, while the structures are the first cell's. Any other charge takes the change of the nearest one that was repeated. Counting from the valence-band top, the first cell alone gave no level in the gap.", "The defect is neutral at every Fermi level, with no level in the gap.", "At a charge of 0, it has 4 As at 2.67 to 2.70 Å, where Ga had 4 As at 2.46 Å.", "These energies put the crystal 2 meV per atom above its competing phases of other formulas, which is within the functional's error, so it is taken as level with them, which narrows the chemical potentials' range or fixes them.", "The chemical potentials rest on energies at 0 K in r²SCAN, by our DFT code, of the elements, the host and any competing phases, each relaxed within its symmetry and searched for lower magnetic states in small cells. Those phases were picked from lists of known and predicted crystals by earlier calculations and learned potentials' estimates, so one may have been missed. Unmeasured cells that seem to be only the host with a little of the guest weren't counted.", "The formation energy depends only on the difference between the two chemical potentials, and other pairs may give the same.", "In our DFT code's runs too the 4f electrons of Er were held in the core, which can put a potential that is counted from the metal some tenths of an eV off."], "on HSE06": ["Our DFT code then relaxed the perfect cell and one of the defect's structures in HSE06, on the same lattice. The perfect cell's atoms hardly moved. The valence-band top and the gap of 1.48 eV are HSE06's by our DFT code for the crystal's own cell, whose atoms were relaxed likewise, but on a k-mesh and with its symmetry kept. That hardly changed the gap.", "At each structure's end our DFT code searched for a lower electronic state, with the net spin free. The atoms were held in that search, so it can miss a state that is lower only once they have moved. For the states that count it found none more than 0.03 eV lower.", "With r²SCAN, VASP also relaxed the states that are stable or nearly so in a larger supercell, of 128 atoms whose images lie 16.0 Å apart, and corrected them likewise. That changed their energies by +0.03 eV at 0. In that cell they and the perfect crystal were last relaxed with four k-points in place of one, which by itself changed their energies by up to 0.02 eV. HSE06 wasn't run in that cell, and its energies at those charges are given the same changes. Any other charge takes the change of the nearest one that was repeated.", "The defect is neutral at every Fermi level, with no level found in the gap. No positive state was found to be stable in the gap. No negative state was found to be stable in the gap.", "Counting from the valence-band top, the study from r²SCAN's energies, in the same gap, has no level in the gap.", "At a charge of 0, it has 4 As at 2.70 to 2.73 Å, where Ga had 4 As at 2.46 Å.", "The defect's own relaxation in HSE06 gained 0.01 eV at 0."], "on DD-RSH-CAM": ["Our DFT code then relaxed the perfect cell and one of the defect's structures in DD-RSH-CAM, on the same lattice. The perfect cell's atoms moved by up to 0.01 Å, which gained 0.00 eV, and the defect's structures were given the same moves beforehand. The valence-band top and the gap of 1.71 eV are DD-RSH-CAM's by our DFT code for the crystal's own cell, whose atoms were relaxed likewise, but on a k-mesh and with its symmetry kept. That hardly changed the gap. DD-RSH-CAM's share of exact exchange falls from 100% at short range to 9% at long range, which is the inverse of the crystal's electronic permittivity, and is half way between at 0.4 Å.", "At each structure's end our DFT code searched for a lower electronic state, with the net spin free. The atoms were held in that search, so it can miss a state that is lower only once they have moved. For the states that count it found none more than 0.03 eV lower.", "With r²SCAN, VASP also relaxed the states that are stable or nearly so in a larger supercell, of 128 atoms whose images lie 16.0 Å apart, and corrected them likewise. That changed their energies by +0.03 eV at 0. In that cell they and the perfect crystal were last relaxed with four k-points in place of one, which by itself changed their energies by up to 0.02 eV. DD-RSH-CAM wasn't run in that cell, and its energies at those charges are given the same changes. Any other charge takes the change of the nearest one that was repeated.", "The defect is neutral at every Fermi level, with no level found in the gap. No positive state was found to be stable in the gap. No negative state was found to be stable in the gap.", "Counting from the valence-band top, the study from r²SCAN's energies, in HSE06's gap of 1.5 eV, has no level in the gap.", "At a charge of 0, it has 4 As at 2.70 to 2.73 Å, where Ga had 4 As at 2.46 Å.", "The defect's own relaxation in DD-RSH-CAM gained 0.01 eV at 0."]}, "run_times": ["HSE06 single point, with a search for lower states, in our DFT code (64 atoms): 465 s on 8 vCPUs (AMD EPYC).", "HSE06 relaxation, with a search for lower states, in our DFT code, 2 runs (64 atoms): 202 to 1,382 s each on 8 vCPUs (AMD EPYC, Intel Xeon).", "HSE06 band edges of the host in our DFT code, 2 runs (16 atoms): 27 to 123 s each on 16 vCPUs (AMD EPYC, Intel Xeon).", "HSE06 relaxation of the host's own cell in our DFT code (16 atoms): 37 s on 16 vCPUs (Intel Xeon).", "DD-RSH-CAM single point, with a search for lower states, in our DFT code (64 atoms): 553 s on 8 vCPUs (AMD EPYC).", "DD-RSH-CAM relaxation, with a search for lower states, in our DFT code, 2 runs (64 atoms): 361 to 2,289 s each on 8 vCPUs (AMD EPYC, Intel Xeon).", "DD-RSH-CAM band edges of the host in our DFT code, 2 runs (16 atoms): 35 to 44 s each on 16 vCPUs (AMD EPYC).", "DD-RSH-CAM relaxation of the host's own cell in our DFT code (16 atoms): 61 s on 8 vCPUs (AMD EPYC).", "HSE06 single point of a reference in our DFT code, 2 runs (2 to 4 atoms): 21 to 39 s each on 8 vCPUs (AMD EPYC).", "r²SCAN single point, with a search for lower states, in our DFT code, 2 runs (64 atoms): 66 to 197 s each on 8 vCPUs (AMD EPYC, Intel Xeon).", "r²SCAN single point of a reference in our DFT code, 2 runs (2 to 4 atoms): 4 to 5 s each on 8 vCPUs (AMD EPYC)."]}